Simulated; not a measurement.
{"material": "amorphous SiO₂/largely crystalline HfO₂ with an oxide layer of 50% Ca and 50% Ce, at 10.9×10¹⁴ cations/cm²", "family": "thinner and thicker dipole layers between amorphous silica and largely crystalline hafnia", "design": {"dopant": "Ca", "codopant": "Ce", "share": 50, "cations": 12}, "added_cations_1e14_per_cm2": {"Ca": 5.44, "Ce": 5.44}, "method": "Learned potentials made this structure. NEP89 quenched the two films, and PET-MAD relaxed them, and then, with every mass set to 25 u, melted the middle of the stack at 5000 K, held it at 3200 K for 4.5 ps, cooled it to 1400 K in 9 ps and then to 100 K, and relaxed it. r²SCAN at 500 eV (PAW, Γ point, dipole correction) then relaxed it for up to 12 steps, towards 0.12 eV/Å. Atoms tagged 0 stayed where the potentials put them, and those tagged 2 moved as one body. The undoped stacks' and crystalline oxides' values were calculated beforehand in the DFT code, with the same PAW files. A threshold shift is the vacuum step of a blank, which is the same stack with a layer of HfO₂, less this stack's. The blank's layer has as many cations as this one. What HSE06 adds to the blank is taken from a blank with eight. No cell was tested for whether bonds still join the silica to the hafnia.", "check_against_measurements": "At this dose the method failed its check. With La, Al and Y, mean shifts from the blank were 0.37 V off, where predicting no shift gives 0.29, though the three came out in the measured order. From the stack with no layer, which wasn't the check's zero, they were 0.20 V off. The measured values were interpolated or scaled from other doses, and the other elements and quantities are unchecked at this one. No measured shift was compared for Ca. No measured shift was compared for Ce.", "limits": "There is no silicon channel, gate metal or fixed charge, and the layer was put at the interface by hand. The potentials have no explicit long-range electrostatics. PET-MAD's energies favour large dipoles more than r²SCAN's do, so it probably exaggerates differences between layers. The slab's free faces can set its gap. The melt's height is fixed by an assumed volume for each oxide, which the added thickness mostly repeats.", "note": "This is one small glass. Its step scatters from glass to glass by 0.6 to 1.2 V, depending on the layer, so only the mean of many is a prediction. A state's shares are as the DFT code divides it among the atoms, and another division would give other shares.", "zero_of_the_shifts": "The blank only adds HfO₂ to HfO₂, which should shift nothing, yet its vacuum step lies 0.41 ± 0.05 V from that of the stack with no layer, for an unknown cause. So the zero of these shifts is unsure by about that much, and those from the blank were mostly more negative than the measured ones.", "threshold_shift_of_all_cells_V": {"mean": -0.842, "standard_error": 0.06, "cells": 122, "mean_from_the_stack_with_no_layer": -0.416}, "r2SCAN": {"vacuum_step_hafnia_less_silica_eV": -0.947, "slab_gap_eV": 1.216, "highest_filled_state_shares": {"Si": 0.0, "O": 0.95, "Hf": 0.05, "Ce": 0.0, "Ca": 0.0}, "lowest_empty_state_shares": {"Si": 0.0, "O": 0.03, "Hf": 0.0, "Ce": 0.96, "Ca": 0.0}, "threshold_shift_V": -0.776, "largest_force_left_eV_per_angstrom": 0.424, "dopants": {"Ca": {"effective_coordination_number": 4.94, "oxygen_bond_angstrom": 2.338, "share_of_its_oxygens_on_Si": 0.78, "share_of_its_oxygens_on_Hf": 0.15}, "Ce": {"effective_coordination_number": 4.9, "oxygen_bond_angstrom": 2.226, "share_of_its_oxygens_on_Si": 0.57, "share_of_its_oxygens_on_Hf": 0.39}}, "Si_O_Si_bridges": 36, "oxygens_on_one_Si": 24, "O_O_bonds": 0}, "structure_from_the_learned_potentials": {"cell_angstrom": [10.5, 10.5, 30.0], "elements": "Si Si O O Si O O Si O Si Si Si O O O O Si Si O O O O Si O O O O O Si O Si O O O O O Si O Si O Si O O O O O O O O O Si O Si Si Si Si O Si O O O O O Si Si O O O O O O Si O O O O O O Hf O O O O O Hf O O Hf O Hf O O Hf O O O Hf Hf O Hf Hf O O Hf O O O O Hf Hf O Hf Hf Hf O O O O Hf O O O O O O O Hf O Hf Hf O O Hf O O O O Hf Hf Hf O Hf O O O O Ce Ca O O O Ca O Ce O Ce O O O Ce O Ca O Ce O Ca O Ca O O Ca O Ce O", "tags": "100111101110010111010010101001011010100111000111111010001110000100111010112212212112222221111121121222211212222121211112221111112122212121211122111111111111111111111111111111", "positions_angstrom": [[0.338, 3.836, 16.165], [10.06, 7.42, 6.137], [2.42, 7.739, 7.275], [6.223, 0.312, 10.836], [1.828, 9.575, 16.707], [0.603, 3.556, 9.21], [4.626, 3.931, 12.513], [6.4, 3.985, 6.683], [8.267, 10.282, 15.657], [2.279, 1.641, 11.844], [8.295, 2.609, 11.093], [7.18, 6.887, 5.83], [9.618, 8.591, 7.188], [3.833, 1.227, 12.237], [2.889, 2.609, 8.199], [0.63, 9.312, 9.598], [10.394, 4.528, 10.313], [7.571, 4.834, 9.394], [6.654, 5.325, 5.74], [1.505, 3.87, 14.994], [2.307, 5.9, 5.479], [6.117, 7.909, 5.1], [3.62, 4.269, 11.302], [0.992, 3.598, 6.673], [4.242, 4.169, 9.818], [8.722, 7.001, 5.271], [6.659, 6.106, 9.847], [6.251, 1.048, 8.247], [8.091, 9.01, 7.553], [2.329, 3.277, 11.537], [3.432, 8.661, 8.125], [2.122, 0.845, 10.396], [2.258, 8.266, 17.579], [0.709, 1.144, 8.12], [7.217, 3.643, 10.435], [4.889, 4.062, 7.252], [6.647, 6.899, 11.275], [2.571, 5.163, 7.954], [4.986, 8.916, 5.725], [3.593, 7.992, 9.588], [1.438, 0.042, 9.085], [7.582, 7.236, 14.57], [0.806, 8.001, 5.232], [0.138, 6.085, 6.897], [6.625, 2.439, 6.102], [6.067, 10.481, 14.4], [8.42, 1.413, 9.994], [9.108, 5.293, 9.572], [9.681, 3.43, 11.355], [7.87, 7.915, 11.499], [3.644, 7.408, 11.154], [2.778, 10.134, 8.118], [6.493, 6.076, 14.119], [1.266, 2.675, 8.008], [3.678, 4.028, 8.319], [6.469, 0.862, 6.622], [3.298, 5.869, 11.53], [6.855, 0.583, 15.708], [0.124, 9.597, 19.175], [7.447, 4.266, 7.882], [7.717, 10.283, 6.566], [4.834, 8.659, 7.331], [3.55, 8.438, 5.038], [7.154, 0.468, 9.553], [1.484, 5.181, 6.728], [7.299, 7.582, 7.316], [6.675, 5.842, 12.505], [7.826, 9.542, 9.051], [7.77, 2.162, 12.554], [5.354, 0.035, 5.697], [2.828, 8.484, 11.976], [2.321, 7.546, 5.66], [2.755, 9.907, 15.444], [7.957, 6.213, 19.261], [3.714, 4.396, 24.911], [6.159, 7.891, 24.958], [7.838, 0.812, 21.235], [6.479, 6.139, 23.146], [7.596, 0.891, 23.426], [2.455, 6.774, 15.113], [3.758, 6.136, 22.95], [6.356, 0.859, 17.238], [7.978, 9.774, 19.133], [9.013, 9.638, 22.95], [7.597, 4.39, 23.432], [8.967, 7.891, 24.907], [3.713, 0.892, 24.902], [2.348, 7.888, 23.428], [6.154, 0.886, 24.951], [1.444, 4.573, 19.415], [2.41, 2.653, 19.431], [10.45, 0.839, 21.175], [9.24, 9.633, 20.799], [7.869, 7.941, 21.202], [8.961, 0.893, 24.903], [5.167, 7.883, 21.07], [1.423, 7.936, 19.611], [10.261, 6.139, 24.535], [7.73, 2.618, 19.419], [2.348, 4.39, 23.432], [5.012, 9.637, 24.53], [6.478, 2.641, 23.144], [1.233, 9.64, 23.148], [6.633, 4.422, 19.657], [2.679, 0.967, 21.358], [6.158, 4.386, 24.962], [10.403, 7.929, 21.074], [9.006, 2.644, 22.95], [5.01, 6.137, 24.538], [2.344, 0.891, 23.431], [3.757, 2.647, 22.952], [9.304, 6.16, 20.765], [7.599, 7.888, 23.432], [3.938, 2.693, 20.796], [1.229, 6.138, 23.141], [9.926, 8.918, 12.957], [9.63, 4.822, 15.815], [10.279, 2.268, 15.963], [9.215, 2.494, 20.778], [8.965, 4.396, 24.908], [3.761, 9.636, 22.946], [1.228, 2.639, 23.141], [5.227, 2.767, 19.032], [2.618, 7.788, 21.293], [2.618, 4.478, 21.249], [10.361, 4.21, 20.644], [1.418, 0.846, 19.682], [5.155, 0.999, 20.933], [10.26, 9.638, 24.537], [4.029, 6.14, 20.863], [0.909, 7.887, 24.958], [0.904, 0.891, 24.96], [5.01, 2.639, 24.537], [5.152, 4.36, 21.086], [0.908, 4.387, 24.958], [7.919, 4.447, 21.283], [3.717, 7.89, 24.9], [4.114, 9.682, 20.894], [10.259, 2.64, 24.535], [6.555, 7.906, 19.507], [5.006, 6.557, 14.529], [6.538, 0.874, 19.426], [6.484, 9.638, 23.138], [9.007, 6.141, 22.95], [4.054, 4.964, 16.572], [0.638, 5.739, 10.984], [3.188, 5.151, 14.391], [10.105, 7.733, 10.706], [6.849, 4.469, 17.599], [0.279, 9.409, 16.16], [5.24, 7.725, 11.399], [1.584, 9.148, 13.687], [4.257, 2.652, 14.939], [5.584, 2.021, 13.258], [0.228, 6.278, 19.248], [4.207, 7.004, 17.061], [5.416, 9.616, 19.29], [1.041, 4.084, 17.573], [1.39, 1.108, 13.047], [8.08, 9.078, 13.512], [6.852, 4.7, 14.871], [8.086, 6.143, 16.736], [1.633, 0.526, 17.514], [5.52, 3.263, 16.69], [2.774, 6.204, 19.21], [4.191, 10.113, 10.777], [2.634, 9.696, 19.614], [8.695, 3.38, 14.339], [10.16, 1.808, 18.926], [6.14, 7.647, 17.4], [2.125, 1.636, 15.175], [7.006, 2.153, 15.217], [9.729, 0.436, 17.324], [5.375, 6.141, 19.288]]}, "structure_after_r2SCAN": {"cell_angstrom": [10.5, 10.5, 30.0], "elements": "Si Si O O Si O O Si O Si Si Si O O O O Si Si O O O O Si O O O O O Si O Si O O O O O Si O Si O Si O O O O O O O O O Si O Si Si Si Si O Si O O O O O Si Si O O O O O O Si O O O O O O Hf O O O O O Hf O O Hf O Hf O O Hf O O O Hf Hf O Hf Hf O O Hf O O O O Hf Hf O Hf Hf Hf O O O O Hf O O O O O O O Hf O Hf Hf O O Hf O O O O Hf Hf Hf O Hf O O O O Ce Ca O O O Ca O Ce O Ce O O O Ce O Ca O Ce O Ca O Ca O O Ca O Ce O", "tags": "100111101110010111010010101001011010100111000111111010001110000100111010112212212112222221111121121222211212222121211112221111112122212121211122111111111111111111111111111111", "positions_angstrom": [[0.934, 3.628, 15.995], [10.06, 7.42, 6.137], [2.42, 7.739, 7.275], [6.203, 0.44, 10.829], [2.64, 9.436, 16.465], [0.622, 3.544, 9.21], [4.833, 3.786, 12.425], [6.4, 3.985, 6.683], [8.947, 10.131, 15.489], [2.27, 1.719, 11.817], [8.396, 2.595, 10.97], [7.18, 6.887, 5.83], [9.618, 8.591, 7.188], [3.758, 1.212, 12.409], [2.889, 2.609, 8.199], [0.662, 9.337, 9.592], [10.468, 4.548, 10.296], [7.635, 4.861, 9.372], [6.654, 5.325, 5.74], [2.17, 3.631, 14.909], [2.307, 5.9, 5.479], [6.117, 7.909, 5.1], [3.805, 4.241, 11.268], [0.992, 3.598, 6.673], [4.362, 4.172, 9.762], [8.722, 7.001, 5.271], [6.754, 6.152, 9.815], [6.251, 1.048, 8.247], [8.091, 9.01, 7.553], [2.475, 3.32, 11.437], [3.432, 8.661, 8.125], [2.178, 0.869, 10.387], [3.253, 8.196, 17.328], [0.709, 1.144, 8.12], [7.303, 3.662, 10.417], [4.889, 4.062, 7.252], [6.778, 6.976, 11.224], [2.571, 5.163, 7.954], [4.986, 8.916, 5.725], [3.641, 7.949, 9.558], [1.468, 0.067, 9.087], [8.241, 6.858, 14.489], [0.806, 8.001, 5.232], [0.138, 6.085, 6.897], [6.625, 2.439, 6.102], [6.651, 10.275, 14.386], [8.461, 1.417, 9.856], [9.183, 5.304, 9.55], [9.749, 3.444, 11.332], [8.019, 7.973, 11.453], [3.786, 7.385, 11.113], [2.778, 10.134, 8.118], [6.99, 5.892, 14.064], [1.266, 2.675, 8.008], [3.678, 4.028, 8.319], [6.469, 0.862, 6.622], [3.55, 5.84, 11.533], [7.552, 0.464, 15.58], [1.096, 9.575, 18.978], [7.447, 4.266, 7.882], [7.717, 10.283, 6.566], [4.834, 8.659, 7.331], [3.55, 8.438, 5.038], [7.147, 0.484, 9.53], [1.484, 5.181, 6.728], [7.299, 7.582, 7.316], [6.816, 5.913, 12.444], [7.77, 9.532, 9.05], [7.942, 2.031, 12.398], [5.354, 0.035, 5.697], [2.952, 8.433, 11.944], [2.321, 7.546, 5.66], [3.313, 9.698, 15.034], [8.916, 6.197, 19.039], [4.7, 4.422, 24.674], [7.146, 7.916, 24.721], [8.818, 0.851, 20.989], [7.465, 6.164, 22.909], [8.582, 0.917, 23.189], [2.717, 6.478, 14.615], [4.744, 6.161, 22.713], [7.157, 0.812, 17.118], [8.97, 9.806, 18.911], [9.999, 9.664, 22.712], [8.583, 4.416, 23.195], [9.953, 7.917, 24.67], [4.699, 0.917, 24.664], [3.334, 7.914, 23.191], [7.141, 0.912, 24.714], [2.374, 4.57, 19.123], [3.345, 2.671, 19.133], [11.445, 0.856, 20.944], [10.251, 9.649, 20.6], [8.868, 7.96, 20.971], [9.947, 0.919, 24.666], [6.142, 7.894, 20.868], [2.396, 7.936, 19.388], [11.247, 6.164, 24.298], [8.687, 2.664, 19.134], [3.334, 4.416, 23.195], [5.999, 9.662, 24.293], [7.464, 2.667, 22.907], [2.219, 9.665, 22.911], [7.585, 4.432, 19.407], [3.634, 0.991, 21.085], [7.144, 4.412, 24.725], [11.394, 7.93, 20.869], [9.993, 2.67, 22.713], [5.996, 6.163, 24.301], [3.331, 0.916, 23.194], [4.744, 2.672, 22.714], [10.286, 6.156, 20.54], [8.585, 7.914, 23.195], [4.862, 2.717, 20.562], [2.215, 6.164, 22.904], [10.271, 8.609, 12.919], [10.213, 4.557, 15.513], [10.897, 2.059, 15.851], [10.18, 2.504, 20.521], [9.951, 4.422, 24.671], [4.747, 9.662, 22.708], [2.214, 2.665, 22.904], [6.174, 2.756, 18.843], [3.602, 7.821, 21.05], [3.579, 4.48, 20.998], [11.339, 4.215, 20.395], [2.376, 0.848, 19.394], [6.109, 1.028, 20.752], [11.246, 9.664, 24.3], [4.981, 6.149, 20.654], [1.896, 7.912, 24.721], [1.89, 0.916, 24.722], [5.996, 2.665, 24.3], [6.123, 4.383, 20.833], [1.894, 4.412, 24.721], [8.892, 4.458, 21.029], [4.703, 7.915, 24.663], [5.064, 9.697, 20.667], [11.245, 2.665, 24.298], [7.549, 7.946, 19.349], [5.65, 6.532, 14.754], [7.472, 0.923, 19.263], [7.47, 9.663, 22.901], [9.993, 6.167, 22.712], [4.723, 4.796, 16.57], [0.749, 5.717, 10.98], [3.816, 4.949, 14.416], [10.279, 7.713, 10.693], [7.554, 4.602, 17.31], [1.031, 9.114, 16.126], [5.371, 7.794, 11.333], [1.853, 8.419, 13.849], [4.853, 2.424, 14.899], [5.87, 1.841, 13.16], [1.185, 6.307, 19.015], [5.283, 6.828, 17.071], [6.413, 9.636, 19.127], [1.551, 4.057, 17.408], [1.206, 1.431, 12.943], [8.459, 8.862, 13.541], [7.165, 4.352, 14.49], [9.075, 6.131, 16.629], [2.482, 0.423, 17.196], [6.296, 3.17, 16.522], [3.734, 6.196, 18.985], [4.16, 10.125, 10.867], [3.616, 9.705, 19.338], [9.344, 3.108, 13.972], [11.061, 1.732, 18.71], [7.178, 7.685, 17.241], [2.65, 1.384, 14.789], [7.653, 1.986, 15.011], [10.509, 0.27, 17.193], [6.324, 6.198, 19.073]]}, "run_times": ["melt and quench of 2 cells with the learned potential PET-MAD, 64 runs (174 atoms): 2,897 to 6,172 s each on 4 vCPUs (AMD EPYC, Intel Xeon).", "r²SCAN relaxation, 128 runs (174 atoms): 492 to 6,508 s each on 16 vCPUs (AMD EPYC, Intel Xeon).", "HSE06 single point, 3 runs (174 atoms): 1,021 to 1,399 s each on 16 vCPUs (Intel Xeon)."]}